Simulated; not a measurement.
{"formula": "Li3Y2PuS6", "space_group": "C2/m", "property": "magnetic ground state among collinear orders", "method": {"name": "r²SCAN", "program": "dft", "known_error": "On compounds of Ce, Yb and the actinides in our tests, it told rightly whether a magnet has a net moment or is an antiferromagnet in 29 of 41, and gave moments to 30 of 43 that have no magnetic order."}, "notes": ["The moments are spins alone, and a site's is that within a sphere whose radius is about 0.4 of its atom's shortest bond.", "The values with spin–orbit coupling rest on a further run, with no atom moved and the spins started along c. All the others leave it out. A small change in an actinide's spin doesn't show that the coupling matters little.", "A partly filled 5f shell has several states in r²SCAN, and a calculation can end in one that is up to 0.1 eV per atom above the lowest, with another gap and another ranking of the magnetic orders.", "The moments on plutonium are the spins alone, without the orbital moment, which opposes the spin and is usually as large or larger. The real moments on plutonium, and their order, may be quite different, or they may vanish. With five 5f electrons plutonium's real moment is about 1 μB at most, and with six it is zero, so a larger spin here doesn't mean a larger real moment.", "r²SCAN puts the filled 5f levels of plutonium too high and the empty ones too low, so the real gap may be much wider than r²SCAN's.", "With spin–orbit coupling a gap in r²SCAN is usually too narrow, so it needn't be nearer the real one than the gap without."], "caution": "Some of these results are doubtful; see the notes after them.", "structure": {"cell": {"a": 6.848, "b": 11.825, "c": 6.571, "beta": 110.21}, "sites": [["Li", "2a", 0, 0, 0], ["Li", "4g", 0, 0.3296, 0], ["Y", "4h", 0, 0.1663, 0.5], ["Pu", "2d", 0, 0.5, 0.5], ["S", "4i", 0.2444, 0, 0.7512], ["S", "8j", 0.2472, 0.1693, 0.2498]], "relaxed_in": "r²SCAN", "starting_structure": "a calculated one from the Alexandria database"}, "values": {"magnetic_order": "ferromagnetic", "kind_of_order_is_decided_in_this_method": false, "net_moment_μB_per_formula_unit": 5.0, "magnetisation_T": 0.23, "site_moments_μB": {"Pu": 4.7}, "with_spin_orbit": {"sizes_of_spin_moments_μB": {"Pu": 4.53}, "net_spin_moment_μB_per_formula_unit": 4.86}, "without_it_on_the_same_k_points": {"sizes_of_spin_moments_μB": {"Pu": 4.7}, "net_spin_moment_μB_per_formula_unit": 5.0}, "list_of_orders": [{"order": "spins opposed in all of the Pu–Pu pairs at 6.57 Å and none at 6.83 Å", "energy_meV_per_magnetic_atom": -0.3}, {"order": "spins opposed in all of the Pu–Pu pairs at 6.57 Å and half at 6.83 Å", "energy_meV_per_magnetic_atom": -0.2}, {"order": "spins opposed in none of the Pu–Pu pairs at 6.57 Å and half at 6.83 Å", "energy_meV_per_magnetic_atom": -0.1}, {"order": "parallel spins", "energy_meV_per_magnetic_atom": 0}]}, "ground_state": {"method": "r²SCAN", "program": "dft", "energy_above_hull_meV_per_atom": 6}, "notes_on_the_results": {"notes": ["By their coarse meshes of k-points, the list's energies can be several meV off.", "The lowest orders that were compared lie within 1 meV per magnetic atom of each other, so in this method the crystal would order only below about 10 K, if at all, unless other pairs of spins couple more strongly.", "The magnetic order is undecided, since the lowest states are too close to rank with confidence. One of them has opposed spins and no net moment, and the values are for another.", "This is the lowest state found from six collinear starts. The list's distances and energies, per Pu, are from rougher runs with fewer k-points, on the structure relaxed from parallel spins. With the full k-points, and relaxed only where that promised a gain, the best other state lies 0.7 meV per Pu higher. In the rougher runs, an opposed order at −0.3 meV per Pu has a gap in r²SCAN that is 0.05 eV wider than parallel spins'. The list leaves out further states, from 0.0 up."]}}